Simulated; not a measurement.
{"formula": "SnF4", "space_group": "I4/mmm", "property": "relaxed structure and ground state", "method": {"name": "PBE0", "program": "dft", "in_general": "The crystal is relaxed with density functional theory in a plane-wave PAW code, using PBE0, a hybrid functional with a quarter of exact exchange, with spin. DFT starts from a learned potential's guess (PET-MAD or PET-OMat) where that lies near the starting structure, and from the starting structure too where the guess goes far. A few collinear magnetic orders are tried wherever a moment survives, and the relaxation keeps the starting symmetry unless such an order lowers it. All this is at 0 K, for perfectly ordered crystals, without zero-point energy, spin–orbit coupling, a Hubbard U or long-range dispersion forces. Here r²SCAN relaxes each crystal first and searches its magnetic orders. PBE0 then relaxes it again on a coarser k-mesh, and its energy is corrected to the usual mesh by the change that r²SCAN shows between the two. In HSE06, where we tested it, that leaves an error of about 2 meV per atom in an insulator, and up to 20 in a metal. Where both functionals give a crystal no moments and a gap of over 0.15 eV, and r²SCAN shows that the coarser mesh displaces its structure, that is corrected in the same way."}, "structure": {"cell": {"a": 4.092, "c": 8.367}, "sites": [["Sn", "2a", 0, 0, 0], ["F", "4c", 0, 0.5, 0], ["F", "4e", 0, 0, 0.2241]], "relaxed_in": "PBE0", "starting_structure": "a measured one from the Crystallography Open Database", "before_relaxation": {"space_group": "I4/mmm", "cell": {"a": 4.05, "c": 7.93}, "sites": [["Sn", "2a", 0, 0, 0], ["F", "4c", 0, 0.5, 0], ["F", "4e", 0, 0, 0.237]]}}, "values": {"volume_Å3_per_atom": 14.01, "density_g_per_cm3": 4.62, "formation_energy_eV_per_atom": -2.484, "band_gap_eV": 6.51, "least_direct_gap_eV": 6.77, "magnetic_order": "none"}, "measured": ["Measured at an unlisted temperature: a = 4.050 Å and c = 7.930 Å (Naturwissenschaften 49, 254, 1962; COD 1528582). The relaxed volume is 7.7% larger. In the measured cell, the relaxed fractional coordinates put every atom within 0.11 Å of its measured place."], "notes_on_the_results": {"notes": ["Relaxed SnF₄: space group I4/mmm, 5 atoms in the primitive cell, 14.01 Å³ per atom, 4.62 g/cm³", "Neighbours: Sn has 6 F (2 at 1.88 and 4 at 2.05 Å) [SnF₆ octahedron]. F1 has 2 Sn at 2.05 Å (180° apart). F2 has 1 Sn at 1.88 Å.", "The strongest bonds, judged by their lengths, form layers, and the shortest contact between those is F–F at 2.93 Å.", "Formation energy: −2.484 eV per atom, from grey Sn (space group Fd-3m) and F₂ molecules.", "Magnetism: no moments.", "r²SCAN had relaxed the crystal to 13.08 Å³ per atom.", "Band gap (PBE0): 6.51 eV, indirect, from the zone-boundary point k = (0.5, 0.5, 0) to Γ. The least direct gap is 6.77 eV, at Γ. On this structure r²SCAN's gap is 4.30 eV, and its least direct gap is 4.56 eV. Here k is in the reciprocal axes of the conventional cell."]}, "run_times": {"this_calculation": ["r²SCAN single point, 3 runs (5 atoms): from 3 s (75 k-points) to 5 s (128 k-points, spin-polarised) on 4 vCPUs, summing to 12 s.", "r²SCAN relaxation, 2 runs (5 atoms): 5 s (600 k-points, 2 steps) and 14 s (128 k-points, 7 steps) on 4 vCPUs.", "PBE0 relaxation, 2 runs (5 atoms, 75 k-points): 6 s (2 steps) and 10 s (7 steps) on 16 vCPUs (AMD EPYC).", "r²SCAN single point with band energies, 2 runs (5 atoms, 128 k-points): 3 s (bands at 7 k-points) and 4 s (bands at 90 k-points) on 4 vCPUs (AMD EPYC).", "PBE0 single point with band energies (5 atoms, 75 k-points, bands at 1 k-point): 5 s on 16 vCPUs (AMD EPYC).", "Together these used 8.1 vCPU-minutes."]}}